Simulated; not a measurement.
{"formula": "Ca2PdGe3", "space_group": "P6/mmm", "property": "Seebeck coefficient against doping and temperature", "of": {"carriers": "holes"}, "method": {"name": "Boltzmann equation at a constant relaxation time, on HSE06's bands with spin–orbit coupling, as our own script fitted them to its levels and r²SCAN's", "program": "The DFT code and BoltzTraP2 26.3.1", "known_error": "In our tests on five undoped semimetals at 300 K, it had the wrong sign in two, and missed the measured coefficients by 8 to 79 μV/K, while it gave another, Fe₂VAl, a false gap of about 1 eV. In later tests with the DFT code on ScAs and WSi₂, whose bands overlap by over 1 eV, it had the right signs, and missed their small coefficients by up to 7 μV/K. Our only test on a doped crystal whose bands overlap by over 0.1 eV in r²SCAN was Cu₃SbSe₄, which is really a semiconductor, and there it missed measured coefficients by up to 370 μV/K."}, "notes": ["Each mass is that of one parabolic band with as many holes and the same conductivity or Seebeck coefficient. Those are of the holes alone, and count the undoped crystal's own among them.", "The values without an axis are for grains of all orientations side by side.", "While one sign of carrier conducts, the coefficient depends on how the relaxation time changes with energy, and not on its length. The second set of values has scattering in proportion to the density of states, which in doped crystals missed measurements by more, nearly always falling short, and sometimes had the wrong sign. Among undoped semimetals it had the measured sign in CoSi, NbP, NbAs, TaAs and ScAs, but on r²SCAN's bands not in Fe₂VAl.", "Doping only moves the Fermi level in the static crystal's bands, which is crude at 10²¹ per cm³. Phonon drag and polarons are left out, and whether the crystal can be so doped or so heated isn't calculated."], "caution": "Some of these results are doubtful; see the notes after them.", "structure": {"cell": {"a": 8.489, "c": 4.2}, "sites": [["Ca", "1a", 0, 0, 0], ["Ca", "3f", 0.5, 0, 0], ["Pd", "2d", "1/3", "2/3", 0.5], ["Ge", "6m", 0.1665, 0.333, 0.5]], "relaxed_in": "r²SCAN", "starting_structure": "a calculated one from the Open Quantum Materials Database"}, "values": {"seebeck_coefficient_microvolt_per_K": null}, "ground_state": {"method": "r²SCAN", "program": "dft", "energy_above_hull_meV_per_atom": 0, "magnetic_order": "none"}, "notes_on_the_results": {"notes": ["The fit to HSE06's levels misses by more than our check allows. The interpolation misses further points by about 16 meV and puts a band edge 81 meV beyond every calculated level, which is more than our check allows. So the figures are only a guide, and aren't counted as this crystal's values.", "The bands are r²SCAN's, corrected by a fit to HSE06's own levels at 60 k-points. Near the edges the fit misses a point that is left out of it by about 70 meV, on average.", "The bands have an overlap of 2.45 eV, against an overlap of 1.96 eV in r²SCAN with spin–orbit coupling. A narrow gap or an overlap can change much with the method, and these results with it. HSE06 was made self-consistent on a thin k-mesh, which can widen a narrow gap by about 0.05 eV.", "Within 0.3 eV of their top, the valence bands have maxima at K (2 valleys) and at a point near k = (0.15, 0.15, 0) (6 valleys, 0.10 eV lower). Here k is in the reciprocal axes of the conventional cell. Valleys with a barrier of under 15 meV between them count as one.", "BoltzTraP2 interpolated the bands from 659 k-points that symmetry leaves distinct, and misses further points in and around the overlap by about 16 meV.", "If the real crystal has a gap, even HSE06 may leave it too narrow or closed, since the structure was relaxed without one, which can move the bonds that set it.", "The undoped crystal's own electrons and holes change the coefficient by 10 μV/K or more up to 10²⁰ per cm³ at 300 K, up to 10²¹ at 600 K and up to 10²¹ at 900 K, and the second set's often at heavier doping and lower temperature too. Those values hang on the overlap, and on giving electrons and holes the same relaxation time.", "The undoped values hang on the overlap, and the coefficient above all on the assumption that electrons and holes have the same relaxation time. At 300, 600 and 900 K the two sets disagree even in its sign, so the bands alone don't settle it.", "The highest power factor is sought among the dopings of 10¹⁷ to 10²¹ per cm³ that give the coefficient the carriers' own sign, and leave the Fermi level within 0.5 eV of the overlap. At 600 and 900 K it is still rising at one of those limits. At 300, 600 and 900 K its coefficient is under 100 μV/K in size, so the carriers' own conduction of heat would leave a poor thermoelectric."]}, "run_times": {"this_property": ["r²SCAN+SOC single point with band energies, 13 runs (12 atoms, 250 k-points): from 23 s (bands at 6 k-points) to 63 s (bands at 87 k-points) on 16 vCPUs (AMD EPYC), summing to 9.8 min.", "Gaussian-process model of a hybrid's correction to the bands, 5 runs: 1 to 2 s each on 4 vCPUs (Intel Xeon), summing to 6 s.", "HSE06+SOC single point with band energies, 5 runs (12 atoms, 16 k-points, light settings): from 8.5 min (bands at 9 k-points) to 11 min (bands at 12 k-points) on 16 vCPUs (AMD EPYC), summing to 50 min.", "BoltzTraP2, band interpolation and Boltzmann transport (12 atoms, 16 bands, 659 irreducible k-points): 20 s on 4 vCPUs (Intel Xeon).", "BoltzTraP2, band interpolation and search for valleys (12 atoms, 16 bands, 659 irreducible k-points): 13 s on 4 vCPUs (Intel Xeon).", "Together these used 16 vCPU-hours."]}}